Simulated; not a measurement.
{"title": "Infrared bands before and after a step. SiH₂Cl₂(g) → SiH₂Cl* + Cl*, at two bonded surface atoms (bare Si and bare Si) on otherwise H-covered Si(110)", "sort": "dissociative adsorption", "process": "epitaxy on Si from the vapour, or its doping, pretreatment or contamination", "equation": "SiH₂Cl₂(g) → SiH₂Cl* + Cl*", "surface": "H-covered Si(110): unreconstructed. Each dangling bond bears H, except at the reacting site. The site is two bonded surface atoms (Si and Si), which are bare. What it costs to uncover a site isn't counted. In the equation, * marks a group on the surface.", "molecules": ["dichlorosilane"], "series": [{"series": "dissociative adsorption, as the reaction changes (crystal: Si; face: (110); cover of the other sites: H; at two bonded surface atoms (bare Si and bare Si))", "what_changes": "the reaction", "here": "SiH₂Cl₂(g) → SiH₂Cl* + Cl*"}, {"series": "dissociative adsorption, as the face changes (reaction: SiH₂Cl₂(g) → SiH₂Cl* + Cl*; crystal: Si; cover of the other sites: H)", "what_changes": "the face", "here": "(110), at two bonded surface atoms (bare Si and bare Si)"}, {"series": "dissociative adsorption, as the crystal changes (reaction: SiH₂Cl₂(g) → SiH₂Cl* + Cl*; face: (110); cover of the other sites: H; site: two bonded surface atoms)", "what_changes": "the crystal", "here": "Si, at two bonded surface atoms (bare Si and bare Si)"}, {"series": "dissociative adsorption, as the site changes (reaction: SiH₂Cl₂(g) → SiH₂Cl* + Cl*; crystal: Si; face: (110); cover of the other sites: H)", "what_changes": "the site", "here": "at two bonded surface atoms (bare Si and bare Si)"}, {"series": "dissociative adsorption, as the site's atoms change (reaction: SiH₂Cl₂(g) → SiH₂Cl* + Cl*; crystal: Si; face: (110); cover of the other sites: H; site: two bonded surface atoms)", "what_changes": "the site's atoms", "here": "at two bonded surface atoms (bare Si and bare Si)"}], "method": {"structures": "The slab has 5 atomic layers, and was built at the bulk's r²SCAN+rVV10 lattice constants. Its lowest layer is held, as is the underside's ending of H. The top's reconstruction and cover were chosen, and weren't tested against others. A learned potential (or in a few steps a rule) proposed the step's product, and r²SCAN+rVV10 in our DFT code relaxed it and the surface before the step. Lower forms may exist. The periodic cell is 11.53 by 10.87 Å at 90°, with about 10 Å of vacuum along z. For this record each method relaxed all but the 24 held atoms again, in that same cell, by our quasi-Newton optimiser on VASP's forces, to 0.015 eV/Å unless a doubt says otherwise.", "dft": "Plane-wave PAW DFT in VASP 6.6.1, with a cutoff of 520 eV, a 2×2 mesh of k-points shifted from Γ by 0.5 and 0.5 of a step, Gaussian smearing of 0.02 eV, a dipole correction, and no spin unless a note says so. A value is r²SCAN+rVV10's unless it names another method.", "vibrations": "Each method's force constants are from central differences of its forces, at ±0.03 Å, or ±0.015 Å for an H on C, N, O, F or another H. Only the atoms whose positions are listed move: the added and the reacting groups, some other groups whose bond to H the step stretches, shortens or turns, and some of the atoms that hold them. The others are held in place, and atoms that a translation of the slab relates share their constants.", "bands": "A band gathers nearby modes with one assignment, and gives their summed intensity and their mean wavenumber, weighted by the intensities of r²SCAN+rVV10's modes. Another method's modes, and those with every moving H replaced by D, are matched by overlap, and left out where that is poor. Modes under 300 cm⁻¹ aren't given, nor the slab's own, nor most that are dark because like groups move out of phase. A band's coupling is the kinetic energy that the held neighbours would have as free masses, as a share of its own. It's stated from 4%, where the band is less sure, and the band is left out from 8%, or from 30% for a ligand's own motion. Some that are given still lie among the slab's own phonons, and would mix with them.", "assignments": "Our code makes the assignments, by each bond's share of the potential energy and the bends' kinetic energies. Shares are rough for bends, and for bonds in a ring or a bridge, so a name with a share under half is unsure too. “On” lists a group's bonded neighbours, and a dash says nothing of a bond's order. Symmetric and antisymmetric compare a bridge's bonds to like atoms, and otherwise the like bonds of the atom that is named first. A force constant is the Cartesian one between the bond's two atoms, along the bond, and not a valence one.", "intensities": "An intensity is the usual double-harmonic one, per mole of cells, for only the named directions of the field. The normal one is from the slope of the whole cell's dipole, so it includes the slab's screening, and is that for a field in the vacuum. That slope is found from the forces in fields of ±0.1 V/Å. The in-plane one sums both directions, from PBEsol's Born charges by perturbation theory, with no dipole correction. These are rough on so few k-points, and what their sum misses zero by is taken off the slab's own heavy atoms. ", "anharmonicity": "“With anharmonicity” is an estimate for stretches of H, which takes each bond as a Morse oscillator whose exponent is from DFT's forces at ±0.06 Å, with one exponent for all of a carbon's H. It's rough for hydrogen-bonded groups."}, "known_errors": ["Against 31 measured bands of groups on semiconductors, r²SCAN+rVV10's wavenumbers (with anharmonicity for stretches of H, and otherwise harmonic) are a median 0.6% off, or 12 cm⁻¹, with 12 too high. 30 are within 6%, and the worst is 7% off. Of 23 differences of 20 cm⁻¹ or more between like bands, 23 have the right sign, and their median error is 30%. That passed our marks, which were a median of 2.5%, nine in ten within 6%, four signs in five, and differences to 50%.", "Intensities weren't checked on surfaces. In 21 measured bands of 8 small gases, r²SCAN+rVV10's are a median 18% off, and lie between 0.7 and 1.6 times the measured ones, which are themselves unsure by 10 to 20%.", "The former's intensities of over 10 km/mol changed by a median of under 1% (at most 87%).", "The former's intensities of over 10 km/mol changed by a median 3% (at most 25%).", "Wavenumbers are unscaled, and are for this one structure at rest, with its periodic images moving in phase. Overtones, Fermi resonances, line widths, temperature, other conformers and sites, and coupling to groups that are held are all left out."], "before_the_step": {"moving_atoms": "Si₂H₂", "modes_given": "6 of 12", "bands": [{"assignment": "Si–H stretch of SiH on three Si", "at": "Si8 Si10", "modes": 2, "harmonic_per_cm": {"r²SCAN+rVV10": 2145, "rev-vdW-DF2": 2069, "PBEsol": 2082}, "range_per_cm": [2140, 2155], "with_anharmonicity_per_cm": 2064, "harmonic_with_D_per_cm": 1542, "bond_Å": {"r²SCAN+rVV10": 1.495, "rev-vdW-DF2": 1.507, "PBEsol": 1.509}, "force_constant_eV_per_Å2": 15.8}, {"assignment": "bend of SiH on three Si", "at": "Si8 Si10", "modes": 4, "harmonic_per_cm": {"r²SCAN+rVV10": 631, "rev-vdW-DF2": 606, "PBEsol": 592}, "range_per_cm": [605, 642], "harmonic_with_D_per_cm": 471}], "agreement": "rev-vdW-DF2's wavenumbers lie a mean 3.8% below r²SCAN+rVV10's. PBEsol's wavenumbers lie a mean 4.6% below r²SCAN+rVV10's.", "positions_Å": "Si8 3.84 6.81 13.62; Si10 1.92 8.15 13.64; H78 3.86 5.91 14.82; H80 1.91 9.00 14.87"}, "after_the_step": {"moving_atoms": "Si₅H₄Cl₂", "modes_given": "14 of 33", "bands": [{"assignment": "antisymmetric Si–H stretch of SiH₂ on Cl and Si", "at": "Si83", "modes": 1, "harmonic_per_cm": {"r²SCAN+rVV10": 2238, "rev-vdW-DF2": 2167, "PBEsol": 2157}, "with_anharmonicity_per_cm": 2160, "harmonic_with_D_per_cm": 1618, "normal_intensity_km_per_mol": {"r²SCAN+rVV10": 0.9, "rev-vdW-DF2": 1.1, "PBEsol": 0.8}, "bond_Å": {"r²SCAN+rVV10": 1.479, "rev-vdW-DF2": 1.492, "PBEsol": 1.497}, "force_constant_eV_per_Å2": 17.1}, {"assignment": "symmetric Si–H stretch of SiH₂ on Cl and Si", "at": "Si83", "modes": 1, "harmonic_per_cm": {"r²SCAN+rVV10": 2222, "rev-vdW-DF2": 2148, "PBEsol": 2137}, "with_anharmonicity_per_cm": 2145, "harmonic_with_D_per_cm": 1589, "normal_intensity_km_per_mol": {"r²SCAN+rVV10": 1.6, "rev-vdW-DF2": 1.5, "PBEsol": 0.6}, "bond_Å": {"r²SCAN+rVV10": 1.479, "rev-vdW-DF2": 1.492, "PBEsol": 1.497}, "force_constant_eV_per_Å2": 17.1}, {"assignment": "Si–H stretch of SiH on three Si", "at": "Si8 Si10", "modes": 2, "harmonic_per_cm": {"r²SCAN+rVV10": 2173, "rev-vdW-DF2": 2099, "PBEsol": 2096}, "range_per_cm": [2170, 2185], "by_field_per_cm": {"normal": 2179, "in_plane": 2173}, "with_anharmonicity_per_cm": 2095, "harmonic_with_D_per_cm": 1562, "bond_Å": {"r²SCAN+rVV10": 1.49, "rev-vdW-DF2": 1.502, "PBEsol": 1.506}, "force_constant_eV_per_Å2": 16.2}, {"assignment": "scissor of SiH₂ on Cl and Si", "at": "Si83", "modes": 1, "harmonic_per_cm": {"r²SCAN+rVV10": 920, "rev-vdW-DF2": 884, "PBEsol": 861}, "harmonic_with_D_per_cm": 664, "normal_intensity_km_per_mol": {"r²SCAN+rVV10": 1.3, "rev-vdW-DF2": 1.5, "PBEsol": 0.8}}, {"assignment": "wag of SiH₂ on Cl and Si", "at": "Si83", "modes": 1, "harmonic_per_cm": {"r²SCAN+rVV10": 809, "rev-vdW-DF2": 780, "PBEsol": 756}, "harmonic_with_D_per_cm": 605}, {"assignment": "twist of SiH₂ on Cl and Si", "at": "Si83", "modes": 1, "harmonic_per_cm": {"r²SCAN+rVV10": 714, "rev-vdW-DF2": 688, "PBEsol": 670}, "harmonic_with_D_per_cm": 513, "normal_intensity_km_per_mol": {"r²SCAN+rVV10": 1.6, "rev-vdW-DF2": 1.2, "PBEsol": 1.3}}, {"assignment": "bend of SiH on three Si", "at": "Si8 Si10", "modes": 4, "harmonic_per_cm": {"r²SCAN+rVV10": 635, "rev-vdW-DF2": 613, "PBEsol": 596}, "range_per_cm": [596, 654], "harmonic_with_D_per_cm": 468}, {"assignment": "Si–Cl stretch of Cl on Si", "at": "Cl84 Cl85", "share_percent": 60, "mixed_with": "motion of the slab's own bonds (24%)", "modes": 3, "harmonic_per_cm": {"r²SCAN+rVV10": 533, "rev-vdW-DF2": 512, "PBEsol": 522}, "range_per_cm": [491, 544], "by_field_per_cm": {"normal": 542, "in_plane": 528}, "harmonic_with_D_per_cm": 526, "bond_Å": {"r²SCAN+rVV10": 2.071, "rev-vdW-DF2": 2.089, "PBEsol": 2.077}, "force_constant_eV_per_Å2": 13.9}], "agreement": "rev-vdW-DF2's wavenumbers lie a mean 3.6% below r²SCAN+rVV10's, and it agrees on the order of 8 of 8 pairs of bands 20 to 200 cm⁻¹ apart. PBEsol's wavenumbers lie a mean 4.8% below r²SCAN+rVV10's, and it agrees on the order of 8 of 8 pairs of bands 20 to 200 cm⁻¹ apart.", "positions_Å": "Si2 3.84 1.40 13.60; Si5 5.79 2.70 13.69; Si8 3.82 -4.04 13.63; Si10 1.88 -2.73 13.62; H78 3.79 -4.92 14.83; H80 1.81 -1.90 14.85; Si83 6.07 3.68 15.82; Cl84 3.72 0.18 15.28; Cl85 5.78 2.23 17.24; H86 7.47 4.13 15.98; H87 5.16 4.80 16.13"}, "difference_spectrum": {"about": "r²SCAN+rVV10's harmonic spectrum of the moving groups alone, after the step less before, for a field along the normal, with Gaussian lines 20 cm⁻¹ wide at half height. A band that only shifts makes a loss beside a gain, though one of the two can be too low or too weak to be listed. Gases aren't included. Nor are any groups that were held, whose intensities can change by as much or more, as an adsorbate screens or turns them.", "peaks": [{"per_cm": 2225, "gain": 1.8, "mostly": "symmetric Si–H stretch of SiH₂ on Cl and Si"}, {"per_cm": 2183, "mostly": "Si–H stretch of SiH on three Si"}, {"per_cm": 2150, "mostly": "Si–H stretch of SiH on three Si"}], "held_groups": "By PBEsol's forces in fields of ±0.1 V/Å, and with each bond as a local mode, the held bonds' stretches' summed normal intensity goes from 59 to 35 km/mol for 8 Si–H."}, "run_times": ["r²SCAN+rVV10 relaxation in VASP, after a rough warm-up in PBEsol, 2 runs (82 to 87 atoms): 321 to 376 s each on 32 vCPUs (AMD EPYC).", "r²SCAN+rVV10 force constants and dipole derivatives by finite differences in VASP, after a rough warm-up in PBEsol, 5 runs (82 to 87 atoms): 1,599 to 4,398 s each on 32 vCPUs (AMD EPYC).", "r²SCAN+rVV10 forces in two fields along the normal in VASP, after a rough warm-up in PBEsol, 2 runs (82 to 87 atoms): 356 to 516 s each on 32 vCPUs (AMD EPYC).", "rev-vdW-DF2 relaxation in VASP, after a rough warm-up in PBEsol, 2 runs (82 to 87 atoms): 617 to 1,021 s each on 16 vCPUs (AMD EPYC).", "rev-vdW-DF2 force constants and dipole derivatives by finite differences in VASP, after a rough warm-up in PBEsol, 3 runs (82 to 87 atoms): 3,317 to 5,655 s each on 16 vCPUs (AMD EPYC).", "rev-vdW-DF2 forces in two fields along the normal in VASP, after a rough warm-up in PBEsol, 2 runs (82 to 87 atoms): 441 to 635 s each on 16 vCPUs (AMD EPYC).", "PBEsol relaxation in VASP, after a rough warm-up in PBEsol, 2 runs (82 to 87 atoms): 294 to 325 s each on 16 vCPUs (AMD EPYC).", "PBEsol force constants and dipole derivatives by finite differences in VASP, after a rough warm-up in PBEsol, 3 runs (82 to 87 atoms): 1,449 to 3,181 s each on 16 vCPUs (AMD EPYC, Intel Xeon).", "PBEsol Born charges by perturbation theory in VASP, after a rough warm-up in PBEsol, 2 runs (82 to 87 atoms): 1,225 to 1,804 s each on 16 vCPUs (AMD EPYC).", "PBEsol forces in two fields along the normal in VASP, after a rough warm-up in PBEsol, 2 runs (82 to 87 atoms): 242 to 296 s each on 16 vCPUs (AMD EPYC)."]}